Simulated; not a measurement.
{"formula": "Sb2O3", "space_group": "Pccn", "property": "orbital make-up of the electronic states", "method": {"name": "r²SCAN, with Löwdin's projections of the states", "program": "our DFT code", "known_error": "In our tests on 61 crystals, our DFT code and VASP agreed within 0.05 eV on a centre and 1 point on a share nine times in ten, but another choice of orbitals often changes a share by 10 to 60% of itself, and typically moves a centre by 0.1 eV, or by 0.3 for an early metal's d and 0.7 for a metal's p."}, "notes": ["Our DFT code projects the states on free atoms' orbitals, made orthogonal by Löwdin's method, and our own script averages over energy, so counts and shares are approximate.", "A shell's centre is the mean energy of the middle 80% of its filled states, over all its element's atoms, and its marks are the means around their 10% and 90% points. Its count includes its share of the bonds, so a formally empty shell has one too.", "What a shell has below the lowest energy that is counted, as in the 2s bands of N, O and F, is left out, so its count can be short.", "Energies are from the valence-band top, and states are counted down to −12 eV, or −17 for Sb 5s. A shell may have gaps between its marks, so its centre is a mean and needn't be a level. Weight in a distant band can pull a mark far out, and the centre too.", "The shares of the highest filled and the lowest empty state are means over any states that are degenerate with them. Those within 0.3 eV can differ, since a flatter band nearby can outweigh that state.", "The rest of the states lies in shells that aren't named, such as most elements' outer s, or in no orbital, as between the atoms.", "These states are calculated without spin–orbit coupling, which would split Sb 5p.", "The remaining notes are on the crystal's structure and ground state.", "The gap in r²SCAN is typically 20 to 30% too narrow, by our tests."], "caution": "The crystal's structure or ground state is in some doubt; see the notes after the results.", "structure": {"cell": {"a": 5.029, "b": 12.519, "c": 5.438}, "sites": [["Sb", "8e", 0.0465, 0.1274, 0.1786], ["O", "4c", 0.25, 0.25, 0.5247], ["O", "8e", 0.152, 0.0592, 0.8567]], "relaxed_in": "r²SCAN", "starting_structure": "a measured one from the Crystallography Open Database"}, "values": {"filled_shells": {"Sb 5s": {"electrons_per_atom": 1.5, "centre_eV": -6.44, "lower_mark_eV": -9.7, "upper_mark_eV": -0.9}, "Sb 5p": {"electrons_per_atom": 1.6, "centre_eV": -3.76, "lower_mark_eV": -6.1, "upper_mark_eV": -1.0}, "O 2p": {"electrons_per_atom": 5.0, "centre_eV": -3.49, "lower_mark_eV": -7.3, "upper_mark_eV": -1.3}}, "shares_within_0.3_eV_of_the_valence_band_top_percent": {"O 2p": 51, "Sb 5s": 25, "Sb 5p": 21, "the rest": 3}, "shares_within_0.3_eV_of_the_conduction_band_bottom_percent": {"Sb 5p": 67, "O 2p": 10, "Sb 5s": 3, "the rest": 20}, "shares_of_the_highest_filled_state_percent": {"O 2p": 51, "Sb 5s": 27, "Sb 5p": 20, "the rest": 3}, "shares_of_the_lowest_empty_state_percent": {"Sb 5p": 68, "O 2p": 8, "Sb 5s": 3, "the rest": 21}}, "ground_state": {"method": "r²SCAN", "program": "our DFT code", "energy_above_hull_meV_per_atom": 0, "magnetic_order": "none"}, "notes_on_the_results": {"notes": ["The remaining notes are on the crystal's structure and ground state.", "The crystal's relaxation moved far from the starting structure."]}, "run_times": {"this_property": ["Our DFT code, r²SCAN single point with density of states (20 atoms, 75 k-points, 550-point k-mesh for the density of states): 27 s on 16 vCPUs (AMD EPYC)."]}}